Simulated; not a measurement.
{"formula": "C9H4MnN2O4", "space_group": "P2_1/c", "property": "relaxed structure and formation energy", "method": {"name": "r²SCAN+rVV10", "program": "dft", "known_error": "On molecular and organic crystals with hydrogen in our tests, none with a Hubbard U, it put 14 formation energies 0.1 eV per atom below their measured enthalpies, and made volumes 5% too small, on average. Its competing phases and elements may have used any of our builds. Put on one zero, their energies agreed within 0.13 meV per atom in nine of ten, but about one magnetic run in fifty ended in another state."}, "notes": ["The hull is built from a list of measured and predicted phases of these elements, in the same method. Most of those were relaxed by a learned potential and then loosely by DFT, which in a few left the potential's cell as it was.", "In our tests the cohesive energies of 22 transition metals missed by 0.4 eV per atom on average, and a compound carries its elements' errors in proportion.", "The formation energy leaves out zero-point energy, which matters with so much hydrogen, and in our tests those of compounds rich in N–H bonds lay 0.06 to 0.19 eV per atom below their measured enthalpies.", "An organic compound can lie far above the hull and still keep, since its bonds change only over high barriers.", "The groups are judged by their atoms' distances, and leave out bonds to metals.", "A label such as C1 counts that element's sites, in the structure's order.", "The formation energy is relative to antiferromagnetic δ-Mn (lower in r²SCAN+rVV10 than its usual form), graphite, O₂ molecules, N₂ molecules and H₂ molecules.", "Our list of phases has no other structure of this formula, so none was compared.", "Without a U, the gap in r²SCAN+rVV10 of a compound with moments on an open d shell can be several times too narrow.", "r²SCAN+rVV10 can choose the wrong magnetic order, or give one to a crystal that really has none."], "values": {"formation_energy_eV_per_atom": -0.503, "energy_above_hull_meV_per_atom": 172, "cohesive_energy_eV_per_atom": 5.66, "band_gap_eV": 2.37, "gap_is_direct": true, "least_direct_gap_eV": 2.37, "density_g_per_cm3": 2.17, "volume_Å3_per_atom": 9.91, "magnetic_order": "antiferromagnetic", "kind_of_order_is_decided_in_this_method": true, "net_moment_μB_per_formula_unit": 0.0, "covalent_groups_of_non_metals_per_formula_unit": {"C9H4N2O4": 1}, "dimensions_of_bonding": 2, "is_polar": false, "nearest_neighbours_Å": {"N–H": 1.03, "C–H": 1.08, "C–O": 1.23, "C–N": 1.32, "C–C": 1.39, "Mn–O": 2.06}, "neighbours": {"Mn": "4 O at 2.06 to 2.20 Å and 1 N at 2.13 Å", "C1": "1 H at 1.08 Å and 2 N at 1.32 and 1.35 Å (N–C–N 113°)", "C2 and C3": "2 O at 1.23 to 1.30 Å (123° apart) and 1 C at 1.49 to 1.50 Å", "C4 and C6": "3 C at 1.39 to 1.50 Å", "C5 and C7": "1 N at 1.37 to 1.39 Å and 2 C at 1.39 to 1.41 Å", "C8 and C9": "1 H at 1.08 Å and 2 C at 1.39 Å (C–C–C 117 to 118°)", "O1": "1 C at 1.30 Å and 2 Mn at 2.12 and 2.20 Å", "O2 and O4": "1 C at 1.26 to 1.27 Å and 1 Mn at 2.06 to 2.10 Å (C–O–Mn 119 to 122°)", "O3": "1 C at 1.23 Å", "N1": "2 C at 1.32 and 1.39 Å (105° apart) and 1 Mn at 2.13 Å", "N2": "1 H at 1.03 Å and 2 C at 1.35 and 1.37 Å (C–N–C 108°)", "H1, H3 and H4": "1 C at 1.08 Å", "H2": "1 N at 1.03 Å, facing 1 O at 1.73 Å (N–H···O 170°)"}, "shortest_distances_of_other_pairs_Å": {"Mn–Mn": 3.68}, "lowest_mixture_of_other_formulas": [{"formula": "C", "share_of_atoms": 0.377}, {"formula": "NH4CH2O2N", "space_group": "Ibam", "share_of_atoms": 0.367, "formation_energy_eV_per_atom": -0.731, "structure_is_from": "the Materials Project"}, {"formula": "MnCO3", "space_group": "R-3c", "share_of_atoms": 0.2, "formation_energy_eV_per_atom": -1.782, "structure_is_from": "the Materials Project"}, {"formula": "N2", "space_group": "P4_2/mnm", "share_of_atoms": 0.033, "formation_energy_eV_per_atom": -0.047, "structure_is_from": "the Materials Project"}, {"formula": "Mn3O4", "space_group": "I4_1/amd", "share_of_atoms": 0.023, "formation_energy_eV_per_atom": -2.125}], "energy_above_that_mixture_meV_per_atom": 172}, "structure": {"cell": {"a": 10.19, "b": 5.897, "c": 15.686, "beta": 122.75}, "sites": [["Mn", "4e", 0.0777, 0.2149, 0.3335], ["C", "4e", 0.142, 0.6034, 0.4787], ["C", "4e", 0.1853, 0.0726, 0.7017], ["C", "4e", 0.2506, 0.6381, 0.8086], ["C", "4e", 0.3463, 0.015, 0.7879], ["C", "4e", 0.3582, 0.0822, 0.0458], ["C", "4e", 0.3756, 0.689, 0.3431], ["C", "4e", 0.3882, 0.6183, 0.6026], ["C", "4e", 0.4649, 0.1696, 0.8135], ["C", "4e", 0.4765, 0.2386, 0.0735], ["O", "4e", 0.0763, 0.4165, 0.2212], ["O", "4e", 0.1386, 0.6347, 0.7162], ["O", "4e", 0.1607, 0.1098, 0.6168], ["O", "4e", 0.263, 0.4969, 0.8732], ["N", "4e", 0.2019, 0.0856, 0.9679], ["N", "4e", 0.2483, 0.7307, 0.5572], ["H", "4e", 0.0216, 0.6556, 0.4312], ["H", "4e", 0.2249, 0.6176, 0.0791], ["H", "4e", 0.4421, 0.1756, 0.2703], ["H", "4e", 0.4539, 0.1038, 0.5327]], "relaxed_in": "r²SCAN+rVV10", "before_relaxation": {"source": "a measured one from the Crystallography Open Database", "space_group": "P2_1/c", "cell": {"a": 10.299, "b": 5.963, "c": 16.168, "beta": 123.57}, "sites": [["Mn", "4e", 0.0792, 0.2144, 0.3309], ["C", "4e", 0.1404, 0.5968, 0.4772], ["C", "4e", 0.187, 0.064, 0.7038], ["C", "4e", 0.2529, 0.6356, 0.8121], ["C", "4e", 0.3497, 0.0056, 0.7893], ["C", "4e", 0.356, 0.0866, 0.0452], ["C", "4e", 0.3781, 0.6928, 0.3447], ["C", "4e", 0.3855, 0.6079, 0.602], ["C", "4e", 0.4687, 0.1577, 0.8146], ["C", "4e", 0.4743, 0.2398, 0.0724], ["O", "4e", 0.0804, 0.4213, 0.2232], ["O", "4e", 0.1399, 0.6296, 0.7214], ["O", "4e", 0.1613, 0.0953, 0.621], ["O", "4e", 0.2671, 0.5002, 0.8759], ["N", "4e", 0.1995, 0.0888, 0.966], ["N", "4e", 0.2442, 0.7193, 0.5561], ["H", "4e", 0.042, 0.639, 0.44], ["H", "4e", 0.229, 0.652, 0.074], ["H", "4e", 0.447, 0.206, 0.277], ["H", "4e", 0.455, 0.128, 0.536]]}}, "measured": ["Measured at an unlisted temperature: a = 10.299 Å, b = 5.963 Å, c = 16.168 Å and β = 123.57° (Wei et al., Crystal Growth & Design, 2008; COD 4503727). The relaxed volume is 4.2% smaller. In the measured cell, the relaxed fractional coordinates put every atom but H within 0.11 Å of its measured place, and every H within 0.24 Å. A measured place of H is often rough, above all where it was found with X-rays, which hardly see H and put it too near the atom that it is bonded to."], "notes_on_the_results": {"notes": ["DFT reaches this structure both by itself and after a learned potential has taken the relaxation's first steps. No distortion of lower symmetry was looked for, except any that an order of spins or orbitals brings, so the crystal may be unstable against one.", "Through its 4 O and 1 N, Mn shares corners with 2 Mn (Mn–O–Mn 117°). That count leaves out C.", "The strongest bonds, judged by their lengths, form layers, and the shortest contact between those is O–H at 1.73 Å. Between atoms other than H it is O–N at 2.75 Å.", "The band gap is direct, at the zone-boundary point k = (0, 0.5, 0). Here k is in the reciprocal axes of the conventional cell."]}, "run_times": {"relaxation_and_ground_state": ["The learned potential PET-OMat, first guess at the structure, which DFT may not use (80 atoms): 30 s on 4 vCPUs (Intel Xeon).", "r²SCAN+rVV10 single point, 16 runs (spin-polarised): from 11 s (80 atoms, 8 k-points, light settings) to 31 s (160 atoms, 4 k-points, light settings) on 16 vCPUs (AMD EPYC), summing to 5.2 min.", "r²SCAN+rVV10 relaxation, 5 runs (80 atoms, spin-polarised): from 17 s (12 k-points, 2 steps) to 2.9 min (60 k-points, 8 steps) on 16 vCPUs, summing to 5.9 min.", "r²SCAN+rVV10 single point with band energies, 2 runs (80 atoms, 60 k-points, spin-polarised): 1.9 min (bands at 25 k-points) and 3.2 min (bands at 47 k-points) on 16 vCPUs (AMD EPYC).", "Together these used 4.3 vCPU-hours."]}}